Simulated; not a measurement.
{"formula": "Pb3O4", "space_group": "Pbam", "property": "band gap", "method": {"name": "HSE06, without phonons or spin–orbit coupling, but for the values that name the coupling", "program": "dft", "known_error": "In our tests on 150 semiconductors to which it gave 1 to 4 eV, HSE06 missed the measured gap by 0.3 eV on average, and was up to about 1 eV too narrow in ionic ones."}, "notes": ["HSE06's band edges were sought on its k-mesh, at points where the ground state's bands lie at or near their edges, and where its own levels pointed to a narrower gap. So a place that symmetry doesn't fix is usually taken from those bands, and is only rough.", "The change that spin–orbit coupling makes to the gap is from HSE06 made self-consistent with it.", "In our tests on 16 gaps under 4 eV, HSE06 with the coupling was 0.2 eV narrower than measured on average, and it can be 1 eV narrower in an ionic crystal.", "Coordinates of k are in the reciprocal axes of the conventional cell."], "caution": "The crystal's structure or ground state is in some doubt; see the notes after the results.", "values": {"band_gap_eV": 1.87, "gap_type": "indirect", "valence_top_at": "zone-boundary point k = (0, 0, 0.5)", "conduction_bottom_at": "zone-boundary point k = (0.5, 0, 0)", "least_direct_gap_eV": 2.57, "least_direct_gap_at": "near k = (0.33, 0, 0)", "band_gap_with_spin_orbit_eV": 1.82, "least_direct_gap_with_spin_orbit_eV": 2.54}, "measured": ["Measured on Pb3O4 (red lead, P42/mbc): band gap 2.25 eV."], "structure": {"cell": {"a": 6.952, "b": 9.948, "c": 3.449}, "sites": [["Pb", "2a", 0, 0, 0], ["Pb", "4h", 0.0071, 0.3099, 0.5], ["O", "4g", 0.1495, 0.1906, 0], ["O", "4h", 0.1559, 0.9078, 0.5]], "relaxed_in": "r²SCAN", "starting_structure": "a calculated one from the Materials Project"}, "ground_state": {"method": "r²SCAN", "program": "dft", "energy_above_hull_meV_per_atom": 35, "band_gap_eV": 1.35, "band_gap_with_spin_orbit_eV": 1.3, "magnetic_order": "none"}, "notes_on_the_results": {"notes": ["The remaining notes are on the crystal's structure and ground state.", "The crystal lies 35 meV per atom above another structure of this formula, a measured one (COD 9012124) in space group P4_2/mbc."]}, "run_times": {"this_property": ["HSE06 single point with band energies, 2 runs (14 atoms): 32 s (20 k-points, bands at 2 k-points) and 98 s (72 k-points, bands at 1 k-point) on 16 vCPUs.", "HSE06+SOC single point with band energies (14 atoms, 20 k-points, bands at 2 k-points): 4.8 min on 16 vCPUs (AMD EPYC).", "Together these used 1.9 vCPU-hours."]}}